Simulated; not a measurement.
{"formula": "Li4GeO4", "space_group": "Cmcm", "property": "point defect", "of": {"defect": "N on O's site", "site": ["O", "8f", 0, 0.2042, 0.5067]}, "method": {"name": "HSE06 supercell at one k-point, with the atoms held where r²SCAN left them after a search in PBEsol, and corrected for its size", "program": "VASP 6.6.1, with our DFT code for the band gap and the permittivities, and pydefect 0.10.1 for the correction"}, "notes": ["Charges from +1 to −1 were calculated, in a supercell of 72 atoms whose images lie 9.5 Å apart. There, at one mean-value k-point, away from Γ, VASP relaxed twelve defect structures with PBEsol, and then, with r²SCAN, the best at each charge that the defect held. A relaxation stops, often at its first step in the second functional, once it is predicted to gain under 4 meV more in the first or 8 meV in the second, and that gain is counted. One that runs out of steps may have up to 50 meV left. The size correction (after Kumagai and Oba) uses a static permittivity of 6.5 to 7.4 by axis. Of two sites it is on the one that is lowest at a charge of −1, by 0.01 eV in PBEsol. Its other charges were started only there, and on another site its levels may differ.", "Each charge's spin was chosen at a k-point that splits degenerate levels, and in PBEsol unless another came close there, so a higher one may be the true one. Only the nearest neighbours are listed, so longer bonds may be left out.", "The remaining notes are on the crystal's structure and ground state.", "The gap in r²SCAN is typically 20 to 30% too narrow, by our tests."], "caution": "Some of these results are doubtful; see the notes after them.", "values": {"host_band_gap_eV": 6.19, "stable_charges": [1, 0, -1], "transition_levels": [{"charges": "+1/0", "above_valence_band_eV": 1.43, "below_conduction_band_eV": 4.76}, {"charges": "0/-1", "above_valence_band_eV": 3.17, "below_conduction_band_eV": 3.02}]}, "structure": {"cell": {"a": 7.754, "b": 7.307, "c": 6.038}, "sites": [["Li", "8e", 0.1612, 0, 0], ["Li", "8g", 0.1474, 0.2721, 0.25], ["Ge", "4c", 0, 0.6601, 0.25], ["O", "8f", 0, 0.2042, 0.5067], ["O", "8g", 0.1951, 0.5366, 0.25]], "relaxed_in": "r²SCAN", "starting_structure": "a measured one from the Crystallography Open Database"}, "ground_state": {"method": "r²SCAN", "program": "our DFT code", "energy_above_hull_meV_per_atom": 0, "magnetic_order": "none"}, "notes_on_the_results": {"notes": ["VASP then ran HSE06 on three of the defect's structures and on the perfect cell, with the atoms held. Those are the states that were stable in r²SCAN or might become so, and the hybrid hasn't tested any other charge. The valence-band top is the perfect cell's highest level, moved by r²SCAN's step from its k-point to the true top, and the gap of 6.2 eV is HSE06's by our DFT code.", "As the Fermi level rises through the gap, the defect's charge goes from +1 to 0, then −1. (+1/0) lies 1.43 eV above the valence-band top and 4.76 eV below the conduction-band bottom. (0/−1) lies 3.17 eV above the valence-band top and 3.02 eV below the conduction-band bottom.", "Counting from the valence-band top, the study from r²SCAN's energies, in the same gap, has (+1/0) at 1.42 eV; (0/−1) at 3.19 eV.", "At a charge of −1, it has 1 Ge at 1.76 Å and 4 Li at 1.93 Å, where O had 1 Ge at 1.77 Å and 4 Li at 1.95 to 1.99 Å. At a charge of 0, with one unpaired electron and 82% of the atoms' spin on one N, it has 1 Ge at 1.83 Å and 4 Li at 2.01 to 2.05 Å, where O had 1 Ge at 1.77 Å and 4 Li at 1.95 to 1.99 Å. At a charge of +1, with two unpaired electrons and 82% of the atoms' spin on one N, it has 1 Ge at 1.94 Å and 4 Li at 2.20 Å, where O had 1 Ge at 1.77 Å and 4 Li at 1.95 to 1.99 Å.", "HSE06 often makes so wide a gap too narrow, by a few tenths of an eV or, in the widest, by over 2 eV, so levels may lie further from one edge or both than is given, and one just inside the true gap may be missed.", "The remaining notes are on the crystal's structure and ground state.", "Learned potentials relaxed some other structures of this formula and put them higher, and DFT didn't calculate them, so one may still be lower."], "on_the_method": {"known_error": "Only two deep acceptors' levels were checked, which were 0.06 and 0.13 eV deeper than measured."}}, "run_times": {"this_property": ["Our DFT code, r²SCAN single point (18 atoms, 60 k-points): 8 s on 4 vCPUs (Intel Xeon 6975P-C).", "Our DFT code, HSE06 single point (18 atoms, 32 k-points): 9 s on 16 vCPUs (AMD EPYC 9R45).", "Our DFT code, r²SCAN single point with band energies (18 atoms, 108 k-points, bands at 4 k-points): 9 s on 4 vCPUs (Intel Xeon 6975P-C).", "Our DFT code, r²SCAN DFPT Γ-point phonons, permittivity and Born charges with their ground state (18 atoms, 60 k-points, further k-points of its own for the field's response): 24 s on 16 vCPUs (AMD EPYC).", "pydefect, finite-size charge corrections, 13 runs: 2 to 3 s each on 4 vCPUs, summing to 29 s.", "Its runs, timed or not, include those on the perfect crystal, and the semilocal search for the defect's structures."]}}